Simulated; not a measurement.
{"formula": "BaAsSe3", "space_group": "P2_1/c", "property": "relaxed structure and formation energy", "method": {"name": "r²SCAN+rVV10", "program": "dft"}, "notes": ["A learned potential took the relaxation's first steps, and DFT finished it. No distortion of lower symmetry was looked for, except any that an order of spins or orbitals brings, so the crystal may be unstable against one.", "The hull is built from a list of measured and predicted phases of these elements, in the same method. Most of those were relaxed by a learned potential and then loosely by DFT, which in a few left the potential's cell as it was.", "A label such as Se1 counts that element's sites, in the structure's order.", "The formation energy is relative to bcc Ba, grey As and trigonal Se.", "Our list of phases has no other structure of this formula, so none was compared.", "The gap in r²SCAN+rVV10 is typically 20 to 30% too narrow, by our tests."], "structure": {"cell": {"a": 7.187, "b": 8.158, "c": 12.392, "beta": 124.15}, "sites": [["Ba", "4e", 0.207, 0.1025, 0.2495], ["As", "4e", 0.1257, 0.614, 0.067], ["Se", "4e", 0.1269, 0.1938, 0.9536], ["Se", "4e", 0.2936, 0.7083, 0.965], ["Se", "4e", 0.3602, 0.5047, 0.2722]], "relaxed_in": "r²SCAN+rVV10", "before_relaxation": {"source": "a calculated one from the Alexandria database", "space_group": "P2_1/c", "cell": {"a": 7.399, "b": 8.314, "c": 12.504, "beta": 124.31}, "sites": [["Ba", "4e", 0.2137, 0.1062, 0.2504], ["As", "4e", 0.1268, 0.6136, 0.0678], ["Se", "4e", 0.1186, 0.194, 0.9493], ["Se", "4e", 0.2864, 0.7091, 0.9623], ["Se", "4e", 0.3651, 0.5066, 0.2744]]}}, "values": {"formation_energy_eV_per_atom": -1.089, "energy_above_hull_meV_per_atom": 11, "cohesive_energy_eV_per_atom": 3.77, "band_gap_eV": 1.84, "gap_is_direct": false, "least_direct_gap_eV": 1.95, "density_g_per_cm3": 4.96, "volume_Å3_per_atom": 30.06, "magnetic_order": "none", "dimensions_of_bonding": 3, "is_polar": false, "nearest_neighbours_Å": {"As–Se": 2.3, "Ba–Se": 3.34}, "neighbours": {"Ba": "9 Se (8 at 3.34 to 3.48 and 1 at 4.01 Å)", "As": "3 Se (2 at 2.30 and 1 at 2.32 Å) and 1 As at 2.47 Å", "Se1": "1 As at 2.30 Å and 3 Ba (2 at 3.34 and 1 at 3.46 Å)", "Se2": "1 As at 2.32 Å and 3 Ba (1 at 3.41, 1 at 3.45 and 1 at 3.48 Å)", "Se3": "1 As at 2.30 Å and 3 Ba (1 at 3.37, 1 at 3.42 and 1 at 4.01 Å)"}, "shortest_distances_of_other_pairs_Å": {"Ba–As": 3.99}, "lowest_mixture_of_other_formulas": [{"formula": "Ba2As2Se5", "space_group": "P2_1", "share_of_atoms": 0.9, "formation_energy_eV_per_atom": -1.222, "structure_is_from": "the Materials Project"}, {"formula": "Se", "share_of_atoms": 0.1}], "energy_above_that_mixture_meV_per_atom": 11}, "notes_on_the_results": {"notes": ["Through its 9 Se, Ba shares faces with 2 Ba, edges with 2 Ba and 3 As, and corners with 8 Ba and 3 As. Through its 3 Se, As shares edges with 3 Ba, and corners with 3 Ba.", "The relaxed crystal is itself among the listed phases, one built by analogy with a form of BaPSe₃.", "No moments survive from a start with parallel spins.", "The band gap is indirect, from a point near k = (0.43, 0, −0.37) to a point near k = (0, 0.18, 0). The least direct gap lies at the zone-boundary point k = (0.5, 0, 0). Here k is in the reciprocal axes of the conventional cell."], "on_the_method": {"known_error": "On compounds with a large volume per atom in our tests, it missed measured formation enthalpies by 0.06 eV per atom and volumes by 1.7% on average. Its competing phases and elements may have used any of our builds. Put on one zero, their energies agreed within 0.13 meV per atom in nine of ten, but about one magnetic run in fifty ended in another state."}}, "run_times": {"relaxation_and_ground_state": ["The learned potential PET-MAD, first guess at the structure, which DFT may not use (20 atoms): 15 s on 4 vCPUs (AMD EPYC).", "r²SCAN+rVV10 single point, 2 runs (20 atoms): 16 s (24 k-points, spin-polarised) and 17 s (72 k-points) on 16 vCPUs (AMD EPYC).", "r²SCAN+rVV10 relaxation (20 atoms, 24 k-points, 7 steps): 21 s on 16 vCPUs (AMD EPYC).", "r²SCAN+rVV10 single point with band energies, 3 runs (20 atoms, 24 k-points): from 18 s (bands at 25 k-points) to 25 s (bands at 42 k-points) on 16 vCPUs (AMD EPYC), summing to 64 s.", "Together these used 32 vCPU-minutes."]}}